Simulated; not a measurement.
{"title": "Later ligand exchange, on amorphous SiO₂ with 4.1 OH per nm²: first ZrCp(NMe₂)₃ binds at O–H and loses NMe₂ as HNMe₂; and in this step the grafted group loses NMe₂ as HNMe₂ to another O–H", "sort": "later ligand exchange", "process": "Steps of this sort occur in a precursor's half-cycle of atomic layer deposition. These molecules and this surface are one of many combinations that were calculated for comparison, and need not be a working process.", "equation": "O–H* + O–Zr(C₅H₅)(NMe₂)₂* → (O)₂Zr(C₅H₅)(NMe₂)* + HNMe₂", "notation": "A star marks what is bound to the surface. The atoms before a grafted atom count the surface's hydrogens that its ligands have taken, and it may be bonded to more. Cp is cyclopentadienyl and NMe₂ is dimethylamido.", "surface": "amorphous SiO₂ with 4.1 OH per nm², carrying the product of O–H* + ZrCp(NMe₂)₃ → O–Zr(C₅H₅)(NMe₂)₂* + HNMe₂. Its Zr atom is bonded to one O of the face's own", "molecules": ["ZrCp(NMe₂)₃, (cyclopentadienyl)tris(dimethylamido)zirconium", "HNMe₂, dimethylamine"], "series": [{"series": "on several surfaces: first ZrCp(NMe₂)₃ binds at X–H and loses NMe₂ as HNMe₂; and in this step the grafted group loses NMe₂ as HNMe₂ to another X–H", "what_changes": "the surface", "here": "amorphous SiO₂ with 4.1 OH per nm²"}, {"series": "on amorphous SiO₂ with 4.1 OH per nm²: first M(C₅H₅)(NMe₂)₃ binds at O–H and loses NMe₂ as HNMe₂; and in this step the grafted group loses NMe₂ as HNMe₂ to another O–H", "what_changes": "the central atom M", "here": "Zr"}, {"series": "on amorphous SiO₂ with 4.1 OH per nm²: first a precursor of Zr binds at O–H and loses NMe₂ as HNMe₂; and in this step the grafted group loses NMe₂ as HNMe₂ to another O–H", "what_changes": "the rest of the precursor", "here": "ZrCp(NMe₂)₃"}, {"series": "on amorphous SiO₂ with 4.1 OH per nm²: ZrCp(NMe₂)₃ loses one NMe₂ after another, the first as it arrives from the gas", "what_changes": "the number of ligands already lost", "here": 1}], "method": {"slab": "The slab was cut from a glass that the learned potential PET-MAD-S 1.6 quenched from the melt, and that r²SCAN+rVV10 relaxed to zero stress. Its lower part is held, and the cut bonds there are capped with H or OH. That potential chose which silanols to condense, and annealed the top, and r²SCAN+rVV10 then chose among several forms. This is one patch of 1.5 nm² of one glass, whose sites differ from each other and from other patches'. It has strained small rings, and hollows about 5 Å deep. The first exchange was kept to silanols with another Si's within 3.2 Å, so that a second is in reach. For this record DFT relaxed all but the 34 held atoms of the slab's 129 (ZrSi₂₉C₉H₂₈N₂O₆₀), in a periodic cell of 12.05 by 12.04 Å at 91° (1.45 nm²) that is 27.5 Å high.", "dft": "Plane-wave PAW DFT in our DFT code, with a cutoff of 540 eV (around which the plane waves fade out), the Γ point alone, Gaussian smearing of 0.01 eV and a dipole correction. Each gas is one molecule in a box, at the same cutoff. Structures were converged on r²SCAN+rVV10's own forces, to 0.03 eV/Å unless a doubt says otherwise, by our optimiser, in which a learned potential only chooses the next point. Each energy is then a single point with a search for lower electronic states, magnetic ones included. The values in HSE06-D3(BJ), rev-vdW-DF2, RPBE and ωB97M-V are such single points on r²SCAN+rVV10's structures, and not those methods' own minima or saddles. RPBE has no dispersion term, so can put a state that dispersion binds, as it does a large adsorbed molecule, far too high.", "search": "Paths were searched with the potential PET-MAD (PET-MAD-S 1.6, learned from r²SCAN without spin), with D3(BJ) added. From 4 choices of reacting atoms it relaxed 224 poses with the bonds half made, tried to climb from 32 of them to saddles, and drove the bonds from 20 other starts, and found 44 paths, repeats included. A second learned potential made 178 further searches for saddles. The path that is given began as the second potential's proposal. 7 of the lowest paths were then tried in DFT. The record gives one that runs downhill from the gas if there is one, and otherwise the lowest, preferring those without side reactions. Each saddle has a negative curvature in DFT, and was followed down on both sides. A lower path, or another reaction altogether, may exist.", "zero_point_terms": "They are harmonic, from the vibrations of 13 atoms at and around the reacting bonds, with all the others held. Each is for r²SCAN+rVV10's own states, and needn't suit a method whose value is between others.", "warnings": "The optimiser's points go through the program's interface for dynamics, which can warn of a trajectory's energy whenever the search jumps to an unrelated structure. A real change of electronic state at a given structure shows against its single point, and is then listed as a doubt."}, "known_errors": ["This sort of step missed our check against measurements. Against 4 measured apparent activation energies, of silanes with silica's OH and of water with Al–CH₃, with zero-point terms added, r²SCAN+rVV10 was off by 0.27 eV on average (31% of their mean size), and too low in 2. On the same structures the error was 0.26 eV (30%) in HSE06-D3(BJ), 0.28 eV (33%) in rev-vdW-DF2, 0.48 eV (56%) in RPBE. Of 5 differences over 0.3 eV between those cases, r²SCAN+rVV10 had the right sign in 3, and was off by 0.45 eV (55%) on average. One reference was measured in supercritical CO₂, and one is our slope through two measured rates. No barrier of a metal precursor, or on a nitride, was checked. As a rough test of energies, one molecule's ligand exchanges in r²SCAN+rVV10 released this share of a whole cycle's measured heat, which includes the film's condensation: 72% for Al₂O₃.", "In 97 random steps of this kind, searched with one potential, a second search with twice the tries found a path more than 0.1 eV lower, or one with no barrier, in 16, where barriers averaged 0.9 eV. Three slower ones hadn't ended, and neither search can find a mechanism that wasn't among its routes.", "On our structures, mostly of non-metals, VASP's single points repeated 133 of r²SCAN+rVV10's barriers to 0.008 eV on average (1% of their mean size), and 159 reaction energies to 0.012 eV (1%). A finer k-mesh moved such values by under 0.01 eV on average (under 1%), and by 0.17 eV at most.", "Energies are electronic ones, extrapolated to no smearing, with no zero-point, thermal or entropy terms and no spin–orbit coupling. They hold for this slab and coverage, and the slab's size wasn't varied for this case."], "reacting_bonds": {"site_and_mechanism": "at an OH bonded to one Si, with that group's own hydrogen", "bonds_to_form": ["H97–N113", "Zr101–O96"], "bonds_to_break": ["O96–H97"], "bonds_free_to_break_or_stay": ["Zr101–N113"]}, "outcome": "Two saddles were found on the path. The path's largest rise is from the path's end to the products apart.", "values": [{"quantity": "barrier", "definition": "The energy of saddle 1 less that of the surface before the step. It's the path's largest rise from a minimum to a later saddle. The path itself starts 0.10 eV above the latter, and no barrier between those two was calculated.", "eV": {"r²SCAN+rVV10": 0.37, "HSE06-D3(BJ)": 0.42, "rev-vdW-DF2": 0.38, "RPBE": 0.5, "ωB97M-V": 0.49}, "agreement": "The slab's 4 methods with dispersion span 0.12 eV, or 32% of r²SCAN+rVV10's value.", "zero_point_term_to_add_eV": {"r²SCAN+rVV10": -0.1}}, {"quantity": "reverse barrier", "definition": "The energy of saddle 1 less that of the path's end. It's the largest such rise on the way back from the path's end.", "eV": {"r²SCAN+rVV10": 0.88, "HSE06-D3(BJ)": 0.8, "rev-vdW-DF2": 0.74, "RPBE": 0.52, "ωB97M-V": 1.08}, "agreement": "The slab's 4 methods with dispersion span 0.34 eV, or 39% of r²SCAN+rVV10's value.", "zero_point_term_to_add_eV": {"r²SCAN+rVV10": -0.19}}, {"quantity": "largest rise", "definition": "Each method's own largest rise from one state to a later one, between the reactants and the products, among the states that it calculated. In r²SCAN+rVV10 it's from the path's end to the products apart.", "eV": {"r²SCAN+rVV10": 0.59, "HSE06-D3(BJ)": 0.52, "rev-vdW-DF2": 0.5, "RPBE": 0.5, "ωB97M-V": 0.64}, "agreement": "The slab's 4 methods with dispersion span 0.14 eV, or 24% of r²SCAN+rVV10's value.", "zero_point_term_to_add_eV": {"r²SCAN+rVV10": -0.1}}, {"quantity": "reaction energy", "definition": "The energy of the products apart less that of the surface before the step. It's negative where the step releases energy. The surface after was relaxed from this path's end, and may not be in its lowest form.", "eV": {"r²SCAN+rVV10": 0.08, "HSE06-D3(BJ)": 0.14, "rev-vdW-DF2": 0.14, "RPBE": -0.36, "ωB97M-V": 0.05}, "agreement": "The slab's 4 methods with dispersion agree on the sign, and span 0.09 eV. RPBE, without dispersion, has the opposite sign to r²SCAN+rVV10.", "zero_point_term_to_add_eV": {"r²SCAN+rVV10": -0.02}}, {"quantity": "reaction energy before anything leaves", "definition": "The energy of the path's end less that of the surface before the step.", "eV": {"r²SCAN+rVV10": -0.51, "HSE06-D3(BJ)": -0.38, "rev-vdW-DF2": -0.36, "RPBE": -0.02, "ωB97M-V": -0.59}, "agreement": "The slab's 4 methods with dispersion agree on the sign, and span 0.23 eV, or 45% of r²SCAN+rVV10's value.", "zero_point_term_to_add_eV": {"r²SCAN+rVV10": 0.09}}, {"quantity": "desorption energy of what leaves", "definition": "The energy of the products apart less that of the path's end. It includes the surface's relaxation afterwards, and no barrier to it was searched for.", "eV": {"r²SCAN+rVV10": 0.59, "HSE06-D3(BJ)": 0.52, "rev-vdW-DF2": 0.5, "RPBE": -0.35, "ωB97M-V": 0.64}, "agreement": "The slab's 4 methods with dispersion agree on the sign, and span 0.14 eV, or 24% of r²SCAN+rVV10's value. RPBE, without dispersion, has the opposite sign to r²SCAN+rVV10.", "zero_point_term_to_add_eV": {"r²SCAN+rVV10": -0.1}}], "rate_constants": {"about": "log₁₀ of rates in s⁻¹ over one saddle at one site, by harmonic transition-state theory. Each takes its method's energies, and r²SCAN+rVV10's quantum vibrations of the atoms that the zero-point terms cover, with those under 50 cm⁻¹ raised to that. The spread is that of the methods with dispersion. It isn't the whole error, since tunnelling, other paths, anharmonic motion and the other atoms' entropy are left out. None is given where a barrier is too low for the theory, or from a molecule that the method binds by under 3kT. They haven't been checked against measurements, and aren't rates of growth or etching.", "tables": [{"of": "From the surface before the step over saddle 1. Another stretch of the step rises by more than this barrier, so the whole step can be slower.", "rates": [{"celsius": 100, "log10_per_second": {"r²SCAN+rVV10": 9.0, "HSE06-D3(BJ)": 8.3, "rev-vdW-DF2": 8.9, "RPBE": 7.2, "ωB97M-V": 7.4}, "spread_in_decades": 1.6}, {"celsius": 200, "log10_per_second": {"r²SCAN+rVV10": 9.8, "HSE06-D3(BJ)": 9.2, "rev-vdW-DF2": 9.7, "RPBE": 8.4, "ωB97M-V": 8.5}, "spread_in_decades": 1.3}, {"celsius": 300, "log10_per_second": {"r²SCAN+rVV10": 10.3, "HSE06-D3(BJ)": 9.9, "rev-vdW-DF2": 10.3, "RPBE": 9.2, "ωB97M-V": 9.3}, "spread_in_decades": 1.0}, {"celsius": 400, "log10_per_second": {"r²SCAN+rVV10": 10.7, "HSE06-D3(BJ)": 10.3, "rev-vdW-DF2": 10.6, "RPBE": 9.7, "ωB97M-V": 9.8}, "spread_in_decades": 0.9}]}, {"of": "Backwards from the path's end over saddle 1. The molecule can desorb instead, so this doesn't rank gases by how readily they react.", "rates": [{"celsius": 100, "log10_per_second": {"r²SCAN+rVV10": 3.6, "HSE06-D3(BJ)": 4.6, "rev-vdW-DF2": 5.4, "RPBE": null, "ωB97M-V": 0.8}, "spread_in_decades": 4.6}, {"celsius": 200, "log10_per_second": {"r²SCAN+rVV10": 5.6, "HSE06-D3(BJ)": 6.4, "rev-vdW-DF2": 7.1, "RPBE": null, "ωB97M-V": 3.5}, "spread_in_decades": 3.6}, {"celsius": 300, "log10_per_second": {"r²SCAN+rVV10": 7.0, "HSE06-D3(BJ)": 7.7, "rev-vdW-DF2": 8.2, "RPBE": null, "ωB97M-V": 5.2}, "spread_in_decades": 3.0}, {"celsius": 400, "log10_per_second": {"r²SCAN+rVV10": 8.0, "HSE06-D3(BJ)": 8.5, "rev-vdW-DF2": 9.0, "RPBE": null, "ωB97M-V": 6.4}, "spread_in_decades": 2.6}]}]}, "notes": ["Where two minima follow each other on the path, the saddle between them wasn't located. They can differ in conformation or in bonding.", "A separate search over sites and conformers found no product of this equation alone that lies more than 0.05 eV below this path's."], "states": {"about": "All of these are r²SCAN+rVV10's, unless a key names another method. An atom's number is its place in the cell, and a bonded neighbour is any atom within about 1.3 times the sum of the covalent radii, which at a saddle can be a mere contact. Energies count from the surface before the step, with any arriving gas far away. An imaginary wavenumber is from DFT's curvature along a direction that the optimiser's model gave, so its size is a lower limit. A slab's gap and edges are those of the whole thin slab at its k-points, surface states and underside included, so they aren't the material's own. Where a molecule has no bound empty level, its LUMO is a state of its box. The dipole is the whole cell's, and is positive where its positive end is on top.", "in_order": [{"state": "the surface before the step", "is": "a minimum", "energy_eV": 0.0, "lengths_Å": {"H97–N113": 3.7, "Zr101–O96": 4.35, "O96–H97": 0.97, "Zr101–N113": 2.1}, "bonded_neighbours_Å": {"O96": "H97 0.97, Si72 1.63", "H97": "O96 0.97", "Zr101": "N122 2.02, N113 2.10, O100 2.06, C106 2.50, C105 2.51, C104 2.52, C103 2.53, C102 2.53, C121 2.79", "N113": "C114 1.46, C112 1.46, Zr101 2.10"}, "bader_charges_e": {"O96": -1.46, "H97": 0.63, "Zr101": 2.34, "N113": -1.24}, "gap_eV": {"r²SCAN+rVV10": 3.88, "HSE06-D3(BJ)": 4.81}, "band_edges_from_the_vacuum_eV": {"r²SCAN+rVV10": {"highest_filled": -5.41, "lowest_empty": -1.53}, "HSE06-D3(BJ)": {"highest_filled": -5.98, "lowest_empty": -1.16}}, "dipole_e_Å": 0.0}, {"state": "the path's start", "is": "a minimum", "energy_eV": 0.1, "lengths_Å": {"H97–N113": 2.76, "Zr101–O96": 4.03, "O96–H97": 0.97, "Zr101–N113": 2.04}}, {"state": "saddle 1", "is": "a saddle", "energy_eV": 0.37, "lengths_Å": {"H97–N113": 1.28, "Zr101–O96": 3.75, "O96–H97": 1.24, "Zr101–N113": 2.18}, "angles_deg": {"O96–H97–N113": 171, "Zr101–N113–H97": 101, "H97–O96–Zr101": 30, "N113–Zr101–O96": 40}, "imaginary_wavenumber_per_cm": 798, "bonded_neighbours_Å": {"O96": "H97 1.24, Si72 1.59", "H97": "O96 1.24, N113 1.28", "Zr101": "O100 1.93, N122 2.07, N113 2.18, C102 2.50, C103 2.51, C106 2.53, C104 2.54, C105 2.55", "N113": "H97 1.28, C114 1.47, C112 1.48, Zr101 2.18"}, "bader_charges_e": {"O96": -1.52, "H97": 0.57, "Zr101": 2.38, "N113": -1.23}, "gap_eV": {"r²SCAN+rVV10": 3.82, "HSE06-D3(BJ)": 4.76}, "dipole_e_Å": 0.54}, {"state": "intermediate 1", "is": "a minimum", "energy_eV": 0.29, "lengths_Å": {"H97–N113": 1.07, "Zr101–O96": 3.85, "O96–H97": 1.63, "Zr101–N113": 2.26}}, {"state": "intermediate 2", "is": "a minimum", "energy_eV": 0.31, "lengths_Å": {"H97–N113": 1.06, "Zr101–O96": 3.84, "O96–H97": 1.69, "Zr101–N113": 2.26}}, {"state": "saddle 2", "is": "a saddle", "energy_eV": 0.32, "lengths_Å": {"H97–N113": 1.04, "Zr101–O96": 3.77, "O96–H97": 1.93, "Zr101–N113": 2.28}, "angles_deg": {"O96–H97–N113": 142, "Zr101–N113–H97": 99, "H97–O96–Zr101": 41, "N113–Zr101–O96": 48}, "imaginary_wavenumber_per_cm": 44, "bonded_neighbours_Å": {"O96": "Si72 1.57", "H97": "N113 1.04", "Zr101": "O100 1.91, N122 2.05, N113 2.28, C103 2.50, C102 2.53, C104 2.54, C106 2.54, C105 2.54", "N113": "H97 1.04, C112 1.48, C114 1.48, Zr101 2.28"}, "bader_charges_e": {"O96": -1.58, "H97": 0.47, "Zr101": 2.38, "N113": -1.18}, "gap_eV": {"r²SCAN+rVV10": 3.8, "HSE06-D3(BJ)": 4.79}, "dipole_e_Å": 0.77}, {"state": "the path's end", "is": "a minimum", "energy_eV": -0.51, "lengths_Å": {"H97–N113": 1.03, "Zr101–O96": 2.18, "O96–H97": 2.72, "Zr101–N113": 2.45}, "bonded_neighbours_Å": {"O96": "Si72 1.62, Zr101 2.18", "H97": "N113 1.03", "Zr101": "O100 1.99, O96 2.18, N122 2.13, N113 2.45, C103 2.54, C104 2.54, C105 2.54, C102 2.55, C106 2.55", "N113": "H97 1.03, C112 1.47, C114 1.48, Zr101 2.45"}, "bader_charges_e": {"O96": -1.55, "H97": 0.45, "Zr101": 2.45, "N113": -1.15}, "gap_eV": {"r²SCAN+rVV10": 3.29, "HSE06-D3(BJ)": 4.26}, "dipole_e_Å": 0.4}, {"state": "the surface after the step", "is": "a minimum", "lengths_Å": {"Zr101–O96": 2.04}, "bonded_neighbours_Å": {"O96": "Si72 1.61, Zr101 2.04", "Zr101": "O100 1.98, O96 2.04, N122 2.09, C103 2.50, C102 2.52, C104 2.53, C105 2.54, C106 2.54"}, "bader_charges_e": {"O96": -1.51, "Zr101": 2.44}, "gap_eV": {"r²SCAN+rVV10": 3.85, "HSE06-D3(BJ)": 4.82}, "band_edges_from_the_vacuum_eV": {"r²SCAN+rVV10": {"highest_filled": -5.74, "lowest_empty": -1.89}, "HSE06-D3(BJ)": {"highest_filled": -6.32, "lowest_empty": -1.51}}, "dipole_e_Å": 0.12}, {"state": "the leaving gas", "is": "a molecule of C₂H₇N", "lengths_Å": {"H97–N113": 1.01}, "bonded_neighbours_Å": {"H97": "N113 1.01", "N113": "H97 1.01, C114 1.45, C112 1.45"}, "bader_charges_e": {"H97": 0.34, "N113": -1.03}, "homo_lumo_gap_eV": {"r²SCAN+rVV10": 5.15, "HSE06-D3(BJ)": 5.6}}]}, "structures": {"about": "Positions in Å of the reacting groups and the atoms that hold them, with the vacuum along +z. The slab is periodic in its plane, so two bonded atoms may be printed a cell apart. The minima and saddles are r²SCAN+rVV10's.", "the path's start": "Si72 8.27 6.43 14.72; O96 8.40 5.06 15.59; H97 9.31 4.85 15.86; Zr101 11.89 4.31 17.47; C112 9.78 2.29 18.55; N113 10.10 3.67 18.22; C114 9.12 4.59 18.76; H115 9.75 2.14 19.64; H116 8.79 2.03 18.14; H117 10.50 1.60 18.12; H118 8.12 4.36 18.38; H119 9.07 4.54 19.86; H120 9.34 5.62 18.48", "saddle 1": "Si72 8.26 6.25 14.77; O96 8.46 4.89 15.58; H97 9.09 4.64 16.62; Zr101 11.72 4.55 17.40; C112 9.29 3.06 18.25; N113 9.57 4.43 17.79; C114 8.76 5.40 18.54; H115 9.60 2.93 19.30; H116 8.23 2.83 18.17; H117 9.81 2.32 17.64; H118 7.70 5.25 18.32; H119 8.92 5.29 19.62; H120 9.02 6.41 18.24", "saddle 2": "Si72 8.26 6.19 14.76; O96 8.49 4.85 15.54; H97 9.26 3.65 16.84; Zr101 11.73 4.38 17.40; C112 9.53 2.24 18.32; N113 9.63 3.63 17.81; C114 8.68 4.50 18.54; H115 9.88 2.21 19.35; H116 8.50 1.90 18.26; H117 10.14 1.57 17.71; H118 7.67 4.09 18.43; H119 8.96 4.56 19.59; H120 8.69 5.49 18.08", "the path's end": "Si72 8.28 6.38 14.81; O96 8.55 5.13 15.80; H97 8.17 2.91 17.32; Zr101 10.17 4.81 17.22; C112 8.82 2.14 19.05; N113 8.51 3.30 18.20; C114 7.31 4.00 18.72; H115 9.17 2.47 20.03; H116 7.92 1.54 19.20; H117 9.58 1.53 18.58; H118 6.47 3.31 18.79; H119 7.52 4.40 19.71; H120 7.04 4.81 18.05"}, "run_times": ["search for the lowest product with the learned potential PET-MAD and D3(BJ), 2 runs (129 to 139 atoms): 551 to 927 s each on 16 vCPUs (AMD EPYC).", "first guesses at the step's saddles with the learned potential PET-MAD and D3(BJ), 2 runs (129 to 139 atoms): 505 to 616 s each on 16 vCPUs (Intel Xeon).", "relaxations with a learned potential, and not DFT, 2 runs (119 to 129 atoms): 26 to 81 s each on one shared H100.", "checks of the proposed structures with the learned potential PET-MAD and D3(BJ), 3 runs (129 to 139 atoms): 89 to 261 s each on 8 vCPUs (AMD EPYC, Intel Xeon).", "r²SCAN+rVV10 relaxation in our DFT code, with the learned potential PET-MAD choosing the steps, 11 runs (101 to 129 atoms): 30 to 146 s each on 16 vCPUs (AMD EPYC, Intel Xeon).", "r²SCAN+rVV10 single point in our DFT code, with a search for lower electronic states, 17 runs (101 to 129 atoms): 40 to 195 s each on 16 vCPUs (AMD EPYC, Intel Xeon).", "r²SCAN+rVV10 relaxation of a molecule in our DFT code, with the learned potential PET-MAD choosing the steps (38 atoms): 38 s on 16 vCPUs (AMD EPYC).", "r²SCAN+rVV10 single point of a molecule in our DFT code, with a search for lower electronic states (38 atoms): 39 s on 16 vCPUs (AMD EPYC).", "search for the step's paths with the learned potential PET-MAD and D3(BJ) (129 atoms): 7,731 s on 16 vCPUs (AMD EPYC).", "searches for saddles and their ends with a learned potential, and not DFT, 3 runs (129 atoms): 28 to 204 s each on one shared H100.", "turning groups about their bonds, with no energies: 2 s on 4 vCPUs (AMD EPYC).", "r²SCAN+rVV10 search for saddles and their ends in our DFT code, with the learned potential PET-MAD choosing the steps (129 atoms): 2,777 s on 16 vCPUs (AMD EPYC).", "r²SCAN+rVV10 relaxation of a molecule in our DFT code, with the learned potential PET-MAD choosing the steps, 2 runs (10 atoms): 26 to 49 s each on 8 vCPUs (AMD EPYC, Intel Xeon).", "r²SCAN+rVV10 single point of a molecule in our DFT code, with a search for lower electronic states, 2 runs (10 atoms): 25 to 32 s each on 8 vCPUs (AMD EPYC).", "rev-vdW-DF2 single point of a molecule in our DFT code, with a search for lower electronic states (10 atoms): 20 s on 8 vCPUs (AMD EPYC).", "RPBE single point of a molecule in our DFT code, with a search for lower electronic states (10 atoms): 13 s on 8 vCPUs (AMD EPYC).", "HSE06-D3(BJ) single point of a molecule in our DFT code, with a search for lower electronic states (10 atoms): 24 s on 8 vCPUs (AMD EPYC).", "ωB97M-V single point of a molecule in our DFT code, with a search for lower electronic states (10 atoms): 57 s on 8 vCPUs (AMD EPYC).", "rev-vdW-DF2 single point in our DFT code, with a search for lower electronic states (129 atoms): 62 s on 16 vCPUs (AMD EPYC).", "RPBE single point in our DFT code, with a search for lower electronic states (129 atoms): 33 s on 16 vCPUs (AMD EPYC).", "HSE06-D3(BJ) single point in our DFT code, with a search for lower electronic states (129 atoms): 18 s on one H200.", "ωB97M-V single point in our DFT code, with a search for lower electronic states (129 atoms): 31 s on one H200.", "rev-vdW-DF2 single points on 4 structures in our DFT code, with a search for lower electronic states (129 atoms): 219 s on 16 vCPUs (AMD EPYC).", "RPBE single points on 4 structures in our DFT code, with a search for lower electronic states (129 atoms): 166 s on 16 vCPUs (Intel Xeon).", "HSE06-D3(BJ) single points on 4 structures in our DFT code, with a search for lower electronic states (129 atoms): 68 s on one H200.", "ωB97M-V single points on 4 structures in our DFT code, with a search for lower electronic states (129 atoms): 115 s on one H200.", "r²SCAN+rVV10 force constants by finite differences in our DFT code, 5 runs (119 to 129 atoms): 188 to 1,132 s each on 16 vCPUs (AMD EPYC, Intel Xeon).", "r²SCAN+rVV10 force constants by finite differences in our DFT code (10 atoms): 162 s on 8 vCPUs (AMD EPYC)."]}